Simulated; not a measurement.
{"formula": "CHLiO2", "space_group": "C2/c", "property": "relaxed structure and formation energy", "method": {"name": "r²SCAN+rVV10", "program": "dft", "known_error": "On molecular and organic crystals with hydrogen in our tests, none with a Hubbard U, it put 14 formation energies 0.1 eV per atom below their measured enthalpies, and made volumes 5% too small, on average. Its competing phases and elements may have used any of our builds. Put on one zero, their energies agreed within 0.13 meV per atom in nine of ten, but about one magnetic run in fifty ended in another state."}, "notes": ["The hull is built from a list of measured and predicted phases of these elements, in the same method. Most of those were relaxed by a learned potential and then loosely by DFT, which in a few left the potential's cell as it was.", "The formation energy leaves out zero-point energy, which matters with so much hydrogen.", "An organic compound can lie far above the hull and still keep, since its bonds change only over high barriers.", "The groups are judged by their atoms' distances, and leave out bonds to metals.", "A label such as Li1 counts that element's sites, in the structure's order.", "The formation energy is relative to bcc Li, H₂ molecules, graphite and O₂ molecules.", "Our list of phases has no other structure of this formula, so none was compared.", "The gap in r²SCAN+rVV10 is typically 20 to 30% too narrow, by our tests."], "caution": "Some of these results are doubtful; see the notes after them.", "structure": {"cell": {"a": 11.909, "b": 11.904, "c": 13.282, "beta": 99.79}, "sites": [["Li", "8f", 0.0024, 0.1699, 0.0049], ["Li", "8f", 0.0055, 0.4047, 0.9112], ["Li", "8f", 0.0826, 0.024, 0.158], ["Li", "8f", 0.1669, 0.4434, 0.7501], ["H", "8f", 0.0734, 0.2965, 0.1871], ["H", "8f", 0.1657, 0.1795, 0.7665], ["H", "8f", 0.2311, 0.1166, 0.4248], ["H", "8f", 0.2322, 0.3597, 0.0324], ["C", "8f", 0.0516, 0.3616, 0.1274], ["C", "8f", 0.1111, 0.2086, 0.6954], ["C", "8f", 0.1588, 0.0884, 0.3666], ["C", "8f", 0.2514, 0.1076, 0.0417], ["O", "8f", 0.0097, 0.3284, 0.0393], ["O", "8f", 0.0607, 0.0971, 0.3878], ["O", "8f", 0.0685, 0.1343, 0.6331], ["O", "8f", 0.0713, 0.462, 0.1528], ["O", "8f", 0.0962, 0.312, 0.6836], ["O", "8f", 0.1499, 0.1045, 0.0551], ["O", "8f", 0.1635, 0.4233, 0.8949], ["O", "8f", 0.1821, 0.0506, 0.2843]], "relaxed_in": "r²SCAN+rVV10", "before_relaxation": {"source": "a measured one from the Crystallography Open Database", "space_group": "C2/c", "cell": {"a": 12.052, "b": 12.05, "c": 13.511, "beta": 101}, "sites": [["Li", "8f", 0.0034, 0.1716, 0.0085], ["Li", "8f", 0.0118, 0.404, 0.912], ["Li", "8f", 0.0808, 0.0217, 0.1601], ["Li", "8f", 0.1698, 0.4387, 0.7457], ["H", "8f", 0.0738, 0.3151, 0.1776], ["H", "8f", 0.1544, 0.1857, 0.7499], ["H", "8f", 0.2145, 0.1233, 0.4113], ["H", "8f", 0.2407, 0.3718, 0.0148], ["C", "8f", 0.0559, 0.3669, 0.126], ["C", "8f", 0.1083, 0.2088, 0.6902], ["C", "8f", 0.155, 0.0942, 0.3644], ["C", "8f", 0.2477, 0.1044, 0.0479], ["O", "8f", 0.0185, 0.3302, 0.0404], ["O", "8f", 0.0602, 0.0996, 0.3859], ["O", "8f", 0.067, 0.1349, 0.6302], ["O", "8f", 0.0718, 0.4656, 0.1494], ["O", "8f", 0.0943, 0.3096, 0.6785], ["O", "8f", 0.1489, 0.1018, 0.0601], ["O", "8f", 0.1666, 0.4216, 0.8893], ["O", "8f", 0.1793, 0.0538, 0.2865]]}}, "values": {"formation_energy_eV_per_atom": -1.423, "energy_above_hull_meV_per_atom": 127, "cohesive_energy_eV_per_atom": 4.9, "band_gap_eV": 5.56, "gap_is_direct": true, "least_direct_gap_eV": 5.56, "density_g_per_cm3": 1.49, "volume_Å3_per_atom": 11.6, "magnetic_order": "none", "covalent_groups_of_non_metals_per_formula_unit": {"CHO2": 1}, "dimensions_of_bonding": 3, "is_polar": false, "nearest_neighbours_Å": {"H–C": 1.11, "C–O": 1.25, "Li–O": 1.91}, "neighbours": {"Li1, Li2, Li3 and Li4": "4 O at 1.91 to 1.95 Å [LiO₄, with angles of 89 to 135°]", "H1, H2, H3 and H4": "1 C at 1.11 Å", "C1, C2, C3 and C4": "1 H at 1.11 Å and 2 O at 1.25 to 1.26 Å (O–C–O 125 to 126°)", "O1, O2, O3, O4, O5, O6, O7 and O8": "1 C at 1.25 to 1.26 Å and 2 Li at 1.91 to 1.95 Å"}, "shortest_distances_of_other_pairs_Å": {"Li–Li": 2.72}, "lowest_mixture_of_other_formulas": [{"formula": "Li2CO3", "space_group": "C2/c", "share_of_atoms": 0.6, "formation_energy_eV_per_atom": -2.05, "structure_is_from": "the Materials Project"}, {"formula": "H2O", "space_group": "R-3", "share_of_atoms": 0.3, "formation_energy_eV_per_atom": -1.067, "structure_is_from": "the Materials Project"}, {"formula": "C", "share_of_atoms": 0.1}], "energy_above_that_mixture_meV_per_atom": 127}, "measured": ["Measured at 300 K: a = 12.052 Å, b = 12.050 Å, c = 13.511 Å and β = 101.00° (Tominaka et al., CrystEngComm, 2015; COD 7223769). The relaxed volume is 3.7% smaller. In the measured cell, the relaxed fractional coordinates put every atom but H within 0.11 Å of its measured place, and every H within 0.32 Å. A measured place of H is often rough, above all where it was found with X-rays, which hardly see H and put it too near the atom that it is bonded to.", "Measured: volume 12.04 Å³/atom (300 K, diffraction)."], "notes_on_the_results": {"notes": ["DFT reaches this structure both by itself and after a learned potential has taken the relaxation's first steps. No distortion of lower symmetry was looked for, except any that an order of spins or orbitals brings, so the crystal may be unstable against one.", "In a separate calculation of its elastic constants at 0 K, a strain lowered the structure's energy, so it came out mechanically unstable. These values are for it undistorted.", "Through its 4 O, each Li shares an edge with 1 Li, and corners with 2 Li (Li–O–Li 105 to 113°). That count leaves out C.", "The relaxed crystal is itself among the listed phases, one from the Materials Project, and the Materials Project or the COD lists a sample in its space group.", "No moments survive from a start with parallel spins.", "The band gap is direct, at Γ. The valence bands are as high at the zone-boundary point k = (0, 1, 0), to within 0.01 eV. Here k is in the reciprocal axes of the conventional cell."]}, "run_times": {"relaxation_and_ground_state": ["The learned potential PET-MAD, first guess at the structure, which DFT may not use (80 atoms): 33 s on 4 vCPUs (AMD EPYC).", "r²SCAN+rVV10 single point, 3 runs (80 atoms): from 17 s (12 k-points, spin-polarised) to 18 s (48 k-points) on 16 vCPUs (AMD EPYC), summing to 53 s.", "r²SCAN+rVV10 relaxation, 2 runs (80 atoms): 19 s (9 k-points, 7 steps) and 24 s (12 k-points, 6 steps) on 16 vCPUs (AMD EPYC).", "r²SCAN+rVV10 single point with band energies, 2 runs (80 atoms, 12 k-points): 13 s (bands at 10 k-points) and 31 s (bands at 53 k-points) on 16 vCPUs (AMD EPYC).", "Together these used 40 vCPU-minutes."]}}